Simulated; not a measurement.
{"formula": "Ba8Ga7", "space_group": "P2_13", "property": "band gap and magnetic moments under pressure", "method": {"name": "r²SCAN, from cells of slightly less and more volume with the shape and atoms relaxed, at 0 K", "program": "dft", "known_error": "In our tests of r²SCAN on nine mostly stiff crystals without moments, the gap's dE/d ln V was on average 1.0 eV from the measured one and its dE/dP 7 meV per GPa, though a soft crystal's error per GPa can be many times that, and those tests say nothing of a magnet's slopes."}, "notes": ["The remaining notes are on the crystal's structure and ground state.", "r²SCAN can choose the wrong magnetic order, or give one to a crystal that really has none."], "caution": "Some of these results are doubtful; see the notes after them.", "structure": {"cell": {"a": 13.018}, "sites": [["Ba", "4a", 0.0615, 0.0615, 0.0615], ["Ba", "4a", 0.4377, 0.4377, 0.4377], ["Ba", "12b", 0.0455, 0.7503, 0.1938], ["Ba", "12b", 0.0459, 0.7698, 0.6891], ["Ga", "4a", 0.8191, 0.8191, 0.8191], ["Ga", "12b", 0.0067, 0.832, 0.4385], ["Ga", "12b", 0.0119, 0.326, 0.5567]], "relaxed_in": "r²SCAN", "starting_structure": "a calculated one from the Materials Project"}, "values": {"gap_slope_with_pressure_meV_per_GPa": -23.2, "gap_slope_with_log_volume_eV": 0.54, "least_direct_gap_slope_with_log_volume_eV": 0.54, "log_moment_slope_with_log_volume": 0.72, "hydrostatic_bulk_modulus_GPa": 23.3}, "ground_state": {"method": "r²SCAN", "program": "dft", "energy_above_hull_meV_per_atom": 0, "band_gap_eV": 0.14, "magnetic_order": "antiferromagnetic"}, "notes_on_the_results": {"notes": ["Those differ slightly, which adds to the error of any difference between the runs, and can by itself fail a check.", "With 1% less and more volume (steps of 0.01 in ln V), and the shape and atoms relaxed, in the same magnetic order, the pressure changes by +0.24 and −0.23 GPa, which is a bulk modulus of 23.3 GPa.", "The r²SCAN gap changes by −5 meV when squeezed and by +5 meV when stretched, so dE/d ln V is 0.54 eV and dE/dP is −23.2 meV per GPa.", "The gap stays direct, so the least direct gap has nearly the same slope.", "The integral of the spin density's size, which is 0.17 μB per atom, changes by −0.74% when squeezed and by +0.70% when stretched, so d ln m/d ln V is 0.72.", "A slope of under 1 eV in the volume is within the method's error, so even its sign is unsure.", "The remaining notes are on the crystal's structure and ground state.", "In its magnetic order, a distortion shifts atoms by up to 0.04 Å, which is averaged out in the structure that is given.", "In r²SCAN, a gap as narrow as this crystal's is often half the real one, or less."]}, "run_times": {"this_property": ["r²SCAN relaxation in a fixed cell, 5 runs (60 atoms, 3×3×3 k-mesh, spin-polarised): from 36 min (2 steps) to 92 min (7 steps) on 16 vCPUs (AMD EPYC), summing to 6.1 h.", "r²SCAN relaxation in a fixed cell (60 atoms, 3×3×3 k-mesh, spin-polarised, 1 step): 4.9 min on 16 vCPUs (AMD EPYC).", "r²SCAN single point with band energies, 3 runs (60 atoms, 3×3×3 k-mesh, bands at 56 k-points, spin-polarised): 9.7 to 10 min each on 16 vCPUs (AMD EPYC), summing to 30 min.", "Together these used 107 vCPU-hours."]}}